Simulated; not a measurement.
{"formula": "Y2Pd4ZnSn3", "space_group": "P-4m2", "property": "Mössbauer parameters", "of": {"nucleus": "119Sn"}, "method": {"name": "r²SCAN", "program": "dft", "known_error": "In our tests its isomer shifts missed 27 measured ones by 0.12 mm/s on average, and its splittings were typically a quarter off, and too large for tin(II)."}, "notes": ["The parameters are for atoms at rest. Velocities are for the γ ray of 23.87 keV. The splitting has the sign of eQVzz, for the excited level's tabulated quadrupole moment Q of −132 mb (Stone, IAEA, INDC(NDS)-0833, 2021). A site's number counts its element's sites in the structure's order.", "The isomer shift is against CaSnO₃ or SnO₂, from the density at the nucleus by a straight line that is fitted to the measured shifts of 27 sites. How well it ranks similar crystals hasn't been tested.", "Spin–orbit coupling is left out, which can move the gradients at and beside Sn. In our tests it moved some heavy elements' by next to nothing, and Bi's in Bi₂Se₃ by over half."], "structure": {"cell": {"a": 4.323, "c": 11.07}, "sites": [["Y", "2g", 0, 0.5, 0.2602], ["Pd", "1a", 0, 0, 0], ["Pd", "1b", 0.5, 0.5, 0], ["Pd", "2g", 0, 0.5, 0.6328], ["Zn", "1c", 0.5, 0.5, 0.5], ["Sn", "1d", 0, 0, 0.5], ["Sn", "2g", 0, 0.5, 0.8635]], "relaxed_in": "r²SCAN", "starting_structure": "a guess, made by putting other elements into a known structure and scaling its cell"}, "values": {"sites": {"Sn1": {"isomer_shift_mm_per_s": 1.61, "quadrupole_splitting_mm_per_s": 0.26, "Vzz_1e21_V_per_m2": -3.19, "asymmetry": 0, "Vzz_axis": "along c"}, "Sn2": {"isomer_shift_mm_per_s": 1.65, "quadrupole_splitting_mm_per_s": 0.24, "Vzz_1e21_V_per_m2": -2.61, "asymmetry": 0.76, "Vzz_axis": "along c (towards a neighbouring Pd)"}}, "mean_isomer_shift_mm_per_s": 1.63}, "ground_state": {"method": "r²SCAN", "program": "dft", "energy_above_hull_meV_per_atom": 86, "magnetic_order": "none"}, "notes_on_the_results": {"notes": ["By Löwdin's projections, Sn1's valence shell holds 1.41 s and 3.29 p electrons, of which the p orbital along the axis of Vzz holds 1.07 electrons, and the two across it 1.11 each on average; Sn2's valence shell holds 1.37 s and 3.01 p electrons, of which the p orbital along the axis of Vzz holds 0.97 electrons, and the two across it 1.02 each on average. These counts move charge from anions to cations, so they compare only between sites with like neighbours, and to about 0.03 electron. In our tests an imbalance of under 0.2 electron followed the gradient poorly. In a few test crystals an s electron was worth about +3.6 mm/s of shift, and a p electron −0.4."]}, "run_times": {"this_property": ["r²SCAN single point with electric field gradients, 2 runs (10 atoms): 17 s (968 k-points) and 28 s (1,960 k-points) on 16 vCPUs (AMD EPYC).", "r²SCAN single point (10 atoms, 432 k-points): 37 s on 4 vCPUs (AMD EPYC).", "Together these used 14 vCPU-minutes."]}}